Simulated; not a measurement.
{"formula": "TiCoIr2", "space_group": "P4/mmm", "property": "magnetic ground state among collinear orders", "method": {"name": "r²SCAN", "program": "dft", "known_error": "On metals of V to Ni other than oxides and halides in our tests, it told rightly whether a magnet has a net moment or is an antiferromagnet in 82 of 96, made strong magnets' net moments 14% too large on average, and gave moments to 13 of 22 that have no magnetic order. Its competing phases and elements may have used any of our builds. Put on one zero, their energies agreed within 0.13 meV per atom in nine of ten, but about one magnetic run in fifty ended in another state."}, "notes": ["The moments are spins alone, and a site's is that within a sphere whose radius is about 0.4 of its atom's shortest bond.", "The values with spin–orbit coupling rest on a further run, with no atom moved and the spins started along c. All the others leave it out.", "r²SCAN puts the magnetic metals Cr, Fe and Co too low in energy beside many of their compounds, so one that has been made can seem unstable, most of all where that element is among its competing phases.", "Plain r²SCAN's moments in the antiferromagnetic metals that we tested were about right where the measured ones are large, but 1 to 2 μB too high where those are about 2 μB or less. Plain r²SCAN also gives moments, small or large, to many metals that have no magnetic order."], "caution": "Some of these results are doubtful; see the notes after them.", "values": {"magnetic_order": "antiferromagnetic", "kind_of_order_is_decided_in_this_method": true, "net_moment_μB_per_formula_unit": 0.0, "site_moments_μB": {"Co": [1.59, -1.59]}, "with_spin_orbit": {"sizes_of_spin_moments_μB": {"Co": 1.56}}, "without_it_on_the_same_k_points": {"sizes_of_spin_moments_μB": {"Co": 1.58}}, "list_of_orders": [{"order": "the ground state's order (spins opposed in none of the Co–Co pairs at 3.66 Å and all at 3.82 Å)", "energy_meV_per_magnetic_atom": -111}, {"order": "spins opposed in none of the Co–Co pairs at 3.66 Å and half at 3.82 Å", "energy_meV_per_magnetic_atom": -85}, {"order": "spins opposed in all of the Co–Co pairs at 3.66 Å and none at 3.82 Å", "energy_meV_per_magnetic_atom": -36}, {"order": "spins opposed in all of the Co–Co pairs at 3.66 Å and half at 3.82 Å (1.1 μB on Co)", "energy_meV_per_magnetic_atom": -4.3}, {"order": "parallel spins (1.0 μB on Co)", "energy_meV_per_magnetic_atom": 0}]}, "structure": {"cell": {"a": 3.857, "c": 3.638}, "sites": [["Ti", "1a", 0, 0, 0], ["Co", "1c", 0.5, 0.5, 0], ["Ir", "2e", 0, 0.5, 0.5]], "relaxed_in": "r²SCAN", "starting_structure": "a calculated one from the Alexandria database"}, "ground_state": {"method": "r²SCAN", "program": "dft", "energy_above_hull_meV_per_atom": 38}, "notes_on_the_results": {"notes": ["By their coarse meshes of k-points, the list's energies can be several meV off.", "Spins are parallel out to 3.64 Å, and opposed in all of the Co–Co pairs at 3.86 Å and in all at 5.30 Å. The spins form alternating (110) layers, 2.7 Å apart.", "This is the lowest state found from eight collinear starts. The list's distances and energies, per Co, are from rougher runs with fewer k-points, on the structure relaxed from parallel spins. With the two compared states relaxed and with the full k-points, this state lies 118 meV per Co below parallel spins. The list leaves out further states, from +24 up."]}}